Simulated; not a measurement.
{"formula": "Si3N4", "space_group": "Fd-3m", "property": "relaxed structure and formation energy", "method": {"name": "r²SCAN", "program": "dft", "known_error": "On compounds other than oxides and halides in our tests, it missed measured formation enthalpies by 0.06 eV per atom and volumes by 1.6% on average. Its competing phases and elements may have used any of our builds. Put on one zero, their energies agreed within 0.13 meV per atom in nine of ten, but about one magnetic run in fifty ended in another state."}, "notes": ["A learned potential took the relaxation's first steps, and DFT finished it. No distortion of lower symmetry was looked for, except any that an order of spins or orbitals brings, so the crystal may be unstable against one.", "The hull is built from a list of measured and predicted phases of these elements, in the same method. Most of those were relaxed by a learned potential and then loosely by DFT, which in a few left the potential's cell as it was.", "A label such as Si1 counts that element's sites, in the structure's order.", "The formation energy is relative to diamond Si and N₂ molecules.", "The gap in r²SCAN is typically 20 to 30% too narrow, by our tests."], "values": {"formation_energy_eV_per_atom": -1.122, "energy_above_hull_meV_per_atom": 161, "cohesive_energy_eV_per_atom": 5.86, "band_gap_eV": 4.03, "gap_is_direct": false, "least_direct_gap_eV": 4.05, "density_g_per_cm3": 4.03, "volume_Å3_per_atom": 8.25, "magnetic_order": "none", "dimensions_of_bonding": 3, "is_polar": false, "nearest_neighbours_Å": {"Si–N": 1.77}, "neighbours": {"Si1": "4 N at 1.77 Å [SiN₄ tetrahedron]", "Si2": "6 N at 1.88 Å [SiN₆ octahedron, angles 86 to 94°]", "N": "4 Si (1 at 1.77 and 3 at 1.88 Å)"}, "shortest_distances_of_other_pairs_Å": {"Si–Si": 2.73}, "lowest_mixture_of_other_formulas": [{"formula": "Si2N3", "space_group": "Cmc2_1", "share_of_atoms": 0.857, "formation_energy_eV_per_atom": -0.815, "structure_is_from": "the Materials Project"}, {"formula": "Si3N2", "space_group": "Pm-3m", "share_of_atoms": 0.143, "formation_energy_eV_per_atom": -0.588, "structure_is_from": "the Materials Project"}], "energy_above_that_mixture_meV_per_atom": -339}, "measured": ["Measured: band gap 4.8 eV (c (cubic)).", "Measured: band gap 4.8 eV (cubic spinel, powder, soft X-ray absorption and emission spectroscopy).", "Measured on Si3N4 (α, P31c): cohesive energy 3993.2 kJ/mol.", "Measured on Si3N4 (hexagonal): cohesive energy 5.93 eV per atom (atomization energy from thermochemical data at 298 K).", "Measured: density 3.93 g/cm³ (cubic spinel, approximate, high-pressure phase metastable at ambient pressure).", "Measured: density 3.93 g/cm³ (γ, structural data).", "Measured: density 4.012 g/cm³ (γ (cubic spinel), polycrystal).", "Measured: formation enthalpy -776 kJ/mol (powder, oxide melt drop solution calorimetry).", "Measured on Si3N4 (P63/m): volume 10.42 Å³/atom (diffraction).", "Measured on Si3N4 (P63/m): volume 10.39 Å³/atom (200 K, diffraction).", "Measured on Si3N4 (P63/m): volume 10.40 Å³/atom (295 K, diffraction)."], "structure": {"origin_choice": 2, "cell": {"a": 7.73}, "sites": [["Si", "8a", 0.125, 0.125, 0.125], ["Si", "16d", 0.5, 0.5, 0.5], ["N", "32e", 0.2574, 0.2574, 0.2574]], "relaxed_in": "r²SCAN", "before_relaxation": {"source": "a calculated one from the Open Quantum Materials Database", "space_group": "Fd-3m", "origin_choice": 2, "cell": {"a": 7.747}, "sites": [["Si", "8a", 0.125, 0.125, 0.125], ["Si", "16d", 0.5, 0.5, 0.5], ["N", "32e", 0.2574, 0.2574, 0.2574]]}}, "notes_on_the_results": {"notes": ["Through its 4 N, Si1 shares corners with 12 Si (Si–N–Si 123°). Through its 6 N, Si2 shares edges with 6 Si, and corners with 6 Si (Si–N–Si 123°).", "The crystal lies 161 meV per atom above another structure of this formula, a measured one (COD 2102550) in space group P6_3/m. That structure has a formation energy of −1.283 eV per atom and 10.4 Å³ per atom, and is listed with 14 atoms in its primitive cell. On its own mesh of k-points, that structure's gap is 5.0 eV in r²SCAN.", "No moments survive from a start with parallel spins.", "The band gap is indirect, from a point near k = (0.29, 0.29, 0) to Γ. The least direct gap lies at Γ. Here k is in the reciprocal axes of the conventional cell."]}, "run_times": {"relaxation_and_ground_state": ["r²SCAN single point, 2 runs (14 atoms): 3 s (7×7×7 k-mesh) and 4 s (5×5×5 k-mesh, spin-polarised) on 4 vCPUs.", "r²SCAN relaxation (14 atoms, 5×5×5 k-mesh, 5 steps): 4 s on 4 vCPUs (Intel Xeon 6975P-C).", "r²SCAN single point with band energies, 2 runs (14 atoms, 5×5×5 k-mesh): 3 s (bands at 11 k-points) and 4 s (bands at 33 k-points) on 4 vCPUs (AMD EPYC 9R45).", "Together these used 72 vCPU-seconds."]}}